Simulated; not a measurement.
{"step": "SiI2CH3* → CH3* + SiI2*", "face": "C49-TiSi₂(021)", "about": "Part of a network of reactions for the thermal atomic layer deposition of TiSi2 on itself. The slab was cut from the crystal at rev-vdW-DF2's lattice (a = 3.537, b = 13.585, c = 3.572 Å), and is 8.6 Å thick, with its lowest 56% of atoms held and Si outermost. In rev-vdW-DF2 it had the lowest surface energy, by only 0.1%, of 34 endings of 9 low-index faces that aren't polar, each in its smallest cell, at chemical potentials midway between those of the film's equilibria with its two neighbouring solids. In rev-vdW-DF2's tests of this slab with Cl, CO and an adatom, a finer k-mesh than the energies' moved an energy of adsorption by up to 0.010 eV (0.7%), a wider cell (where the site was the same) by 0.01 eV (0.8%), and more held layers by 0.04 eV (3.3%), where the percentages are of those energies' mean size. By rev-vdW-DF2's static energies this ending would take up more Si even at the film's Si-poor limit, so a lone fragment here binds to a face that would probably be partly covered. The solid TiSi2 of a cycle's reactions is the usual form, against which this one's static energy is -0.015 eV an atom in rev-vdW-DF2. The film is taken to be this form of the crystal, though it may grow in another, or be amorphous.", "method": "Plane-wave PAW DFT in our DFT code. rev-vdW-DF2 made the structures and vibrations, from starts that learned potentials proposed, and r²SCAN+rVV10, optB88-vdW and RPBE are single points on those structures. optB88-vdW is close kin to rev-vdW-DF2, so their agreement shows little, and RPBE has no dispersion, so it binds large fragments too weakly. A star marks what is adsorbed. Each fragment is alone in its cell on a clean face, where a film that grows is crowded and rough. Energies are electronic, with no zero-point energy unless they say so. The slab is Ti30Si60, with its lowest 50 atoms held, in a cell of 1.36 nm² by 25 Å, with a dipole correction. Its k-mesh is 2×2 shifted for structures and 3×3 for energies, which are extrapolated from a Gaussian smearing of 0.2 eV. Each energy had a search for lower electronic states. rev-vdW-DF2's also tested for a magnet, and the other methods have spin only where it found one. Wavenumbers are with the slab held still, so by the reduced mass the stretch of a bond to one of its atoms is too low, by up to about half where that atom is much the lighter. Reactants and products are each at their lowest found, and apart, from runs that aren't among those timed here. Atoms count as bonded within 1.22 times the sum of their covalent radii plus 0.1 Å, and hollows of different stacking aren't told apart.", "search": "The learned potential PET-MAD began 18 scans and 40 guesses with the bonds half made, and refined the lowest, which it also tried at 24 other places. Another learned potential climbed from 32 copies of the lowest tops. DFT tried 2 of the lowest paths, and a lower one may exist. Moves between sites and conformers are taken to be faster than the step. One calculator jumped between all these structures, which is the likely cause of any warning on its trajectory's energy.", "known_errors": ["Against 15 barriers of small molecules on Ru, Rh, Ir and NiAl, derived from measurements (three are those of functionals that match molecular beams, one of them RPBE), the mean absolute error was 0.41 eV (46% of the mean size) in rev-vdW-DF2, 0.50 (55%) in r²SCAN+rVV10, 0.35 (39%) in optB88-vdW and 0.16 (18%) in RPBE. On average rev-vdW-DF2 put the 7 from the gas 0.56 eV (77%) too low, the 5 splittings on the surface 0.29 eV (31%) too low and the 3 recombinations 0.28 eV (22%) too high. In rev-vdW-DF2, 29 differences between them of over 0.2 eV (0.87 on average) were 58% off, and 86% had the right sign. So rev-vdW-DF2 missed our pass mark (0.2 eV and 25%, with differences under 50% off and 85% right in sign). RPBE met it. Trends between faces are barely tested. No measured case had a halogen, a precursor or a large ligand, or was on Mo or a silicide.", "A random 162 steps were searched again on PET-MAD alone, about three times as hard and from another seed. In rev-vdW-DF2 its top was over 0.1 eV lower (about 14% of a typical barrier) in 24, and that much higher in 11. Only 10 of the lower ones were converged saddles that lead to the products, and those were at most 0.5 eV lower.", "As a test of the program alone, VASP made r²SCAN+rVV10 single points on the same structures for 1099 steps of smaller fragments without spin. Its barriers differed from our DFT code's by a mean 0.004 eV (0.6% of their mean size), and by at most 0.03."], "outcome": "The top is a saddle that was converged on DFT's forces, with a negative curvature along its mode. DFT relaxations from its two sides gave the structures before and after it. Those could stop at 0.05 eV/Å, so either may be a shelf and no true minimum.", "top_above_the_reactants_eV": {"rev-vdW-DF2": 1.53, "r²SCAN+rVV10": 1.6, "optB88-vdW": 1.68, "RPBE": 1.8, "range": "0.27 eV, 16% of their mean size (0.15 eV without RPBE)"}, "reaction_energy_eV": {"rev-vdW-DF2": -0.39, "r²SCAN+rVV10": -0.33, "optB88-vdW": -0.23, "RPBE": -0.02, "range": "0.37 eV, 153% of their mean size (0.16 eV without RPBE)", "signs": "too near zero to tell"}, "rates": {"about": "By transition-state theory, at kT/h over the highest in free energy of the top and the two sides, with no tunnelling, diffusion or count of equivalent paths. Where two fragments meet, a constant is per site, and is to be multiplied by both coverages. The adsorbate's atoms vibrate harmonically on a rigid slab, with imaginary modes and those under 50 cm⁻¹ raised to that, which understates the entropy of what is loosely bound.", "°C": [200, 300, 400], "forward": {"rev-vdW-DF2_zero_point_change_to_the_top_eV": -0.09, "rev-vdW-DF2_prefactor_over_the_top_at_300_°C_per_s": "4.4e+12", "log10_rate_constant_per_s": {"rev-vdW-DF2": [-2.7, 0.0, 1.9], "r²SCAN+rVV10": [-3.6, -0.7, 1.3], "optB88-vdW": [-4.4, -1.4, 0.7], "RPBE": [-5.7, -2.4, -0.2], "range": [3.0, 2.4, 2.1], "range_without_RPBE": [1.7, 1.4, 1.2]}}, "backward": {"rev-vdW-DF2_zero_point_change_to_the_top_eV": -0.05, "rev-vdW-DF2_prefactor_over_the_top_at_300_°C_per_s": "5.3e+12", "log10_rate_constant_per_s": {"rev-vdW-DF2": [-7.1, -3.6, -1.2], "r²SCAN+rVV10": [-7.4, -3.8, -1.3], "optB88-vdW": [-7.1, -3.6, -1.2], "RPBE": [-6.1, -2.8, -0.5], "range": [1.3, 1.0, 0.8], "range_without_RPBE": [0.3, 0.2, 0.1]}}}, "in_rev-vdW-DF2": {"apart": {"SiI2CH3*": "Si to 1 Si", "CH3*": "C to 1 Si; H to 1 Ti", "SiI2*": "I to 1 Si and 1 Ti; Si to 1 Si and 1 Ti"}, "along_the_path": {"before": {"eV_against_the_top_on_the_structures_mesh": -1.52, "parting_C1–Si5_Å": 1.88, "bonded": "Si to 1 Si"}, "top": {"eV_against_the_top_on_the_structures_mesh": 0.0, "parting_C1–Si5_Å": 2.17, "bonded": "C to 1 Si; Si to 2 Si"}, "after": {"eV_against_the_top_on_the_structures_mesh": -1.93, "parting_C1–Si5_Å": 4.2, "bonded": "C to 1 Si; Si to 2 Si and 2 Ti; I to 1 Si and 1 Ti"}}, "at_the_top": {"bonds_to_the_slab_Å": {"C1–Si(s)": [2.19], "Si5–Si(s)": [2.36, 2.68]}, "own_bonds_Å": {"C1–H2": 1.11, "C1–H3": 1.11, "C1–H4": 1.12, "C1–Si5": 2.17, "Si5–I6": 2.52, "Si5–I7": 2.58}, "bader_charge_e": -0.51, "bader_charges_e": {"C1": -0.78, "H2": 0.1, "H3": 0.09, "H4": 0.0, "Si5": 0.91, "I6": -0.41, "I7": -0.42}, "work_function_eV": {"clean": 4.95, "with_it": 4.79}, "largest_move_of_a_slab_atom_Å": 0.32, "wavenumbers_cm-1": "231i 17 27 36 50 65 92 168 196 255 277 330 356 578 669 1179 1307 1406 2711 2813 2886", "structure_Å": "C1 0.00 0.00 1.29; H2 0.04 -0.16 2.38; H3 -1.00 0.49 1.20; H4 0.81 0.75 1.10; Si5 0.83 -2.01 1.33; I6 -0.72 -3.12 2.97; I7 2.82 -1.32 2.82; Si(s) -0.81 -0.95 -0.51; Si(s) 1.91 -3.18 -0.41"}}, "notes": ["Past the top further bonds part, to give CH3* + SiI* + I*, so the path doesn't end at the equation's products, and any backward rate follows only from detailed balance."], "run_times": ["a search for a fragment's poses with the learned potential PET-MAD (97 atoms): 472 s on 16 vCPUs (Intel Xeon).", "a search for a step's saddles with the learned potential PET-MAD (97 atoms): 2,441 s on 16 vCPUs (AMD EPYC).", "rev-vdW-DF2 search for a saddle and its ends in our DFT code, with the learned potential PET-MAD choosing the steps, 2 runs (97 atoms): 647 to 807 s each on 16 vCPUs (AMD EPYC).", "rev-vdW-DF2 relaxation of a slab in our DFT code (90 atoms): 52 s on 16 vCPUs (Intel Xeon).", "rev-vdW-DF2 single point on a slab in our DFT code, with a search for lower electronic states, 3 runs (90 to 97 atoms): 31 to 373 s each on 16 vCPUs (AMD EPYC, Intel Xeon).", "r²SCAN+rVV10 single point on a slab in our DFT code, with a search for lower electronic states, 2 runs (90 to 97 atoms): 119 to 238 s each on 16 vCPUs (AMD EPYC, Intel Xeon).", "optB88-vdW single point on a slab in our DFT code, with a search for lower electronic states, 2 runs (90 to 97 atoms): 33 to 56 s each on 16 vCPUs (AMD EPYC).", "RPBE single point on a slab in our DFT code, with a search for lower electronic states, 2 runs (90 to 97 atoms): 44 to 47 s each on 16 vCPUs (AMD EPYC, Intel Xeon).", "searches for saddles and their ends with a learned potential, and not DFT (97 atoms): 20 s on one shared H100.", "rev-vdW-DF2 force constants of an adsorbate by finite differences in our DFT code, 2 runs (97 atoms): 269 to 430 s each on 16 vCPUs (AMD EPYC, Intel Xeon)."]}